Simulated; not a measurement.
{"formula": "Ba5Bi2O2", "space_group": "P4/mmm", "property": "shifts of the vibrations at Γ with pressure", "method": {"name": "harmonic modes at Γ, from force constants by displacements in r²SCAN+rVV10, in cells with 2% less and more volume, with the shape and atoms relaxed", "program": "The DFT code, with our own scripts for the modes and their slopes", "known_error": "In our tests on 14 insulators without moments, half of 62 measured slopes, all under 10 cm⁻¹ per GPa, were met within 0.4, and nine in ten within 1.1."}, "notes": ["A Grüneisen parameter is −d ln ν/d ln V, and a slope is that times the frequency over the bulk modulus, both at zero pressure and 0 K.", "Under 50 cm⁻¹ neither a Grüneisen parameter nor a slope counts as a value, since a small error in the forces can change them much.", "In our tests, two codes' Grüneisen parameters differed by up to 0.15 for lines above 170 cm⁻¹, and mostly by up to 0.4 for those from 90 to 150, and none under 90 was compared. For a line near 90 cm⁻¹ that pressure softens fast, they were −5.9 and −4.4.", "Polar modes are taken at their transverse frequencies.", "The vibrations are calculated without spin–orbit coupling, which can shift them with such heavy atoms.", "The remaining notes are on the crystal's structure and ground state.", "Without spin–orbit coupling, the gap in r²SCAN+rVV10 of a compound of Pb, Bi or Po can be far wider than the real one, as it is in PbTe and Bi₂Te₃.", "With spin–orbit coupling a gap in r²SCAN+rVV10 is usually too narrow, so it needn't be nearer the real one than the gap without."], "values": {"highest_mode_slope_cm-1_per_GPa": 4.7, "highest_mode_gruneisen_parameter": 0.54, "least_gruneisen_parameter_of_modes_from_50_cm-1": 0.54, "modes": [{"frequency_cm-1": 40, "symmetry": "Eu", "allowed_in": "infrared", "gruneisen_parameter": null, "slope_cm-1_per_GPa": null, "kinetic_energy_and_motion": "Bi 59%, Ba 41%"}, {"frequency_cm-1": 48, "symmetry": "B2u", "allowed_in": "neither Raman nor infrared", "gruneisen_parameter": null, "slope_cm-1_per_GPa": null, "kinetic_energy_and_motion": "Ba 100%"}, {"frequency_cm-1": 48, "symmetry": "Eg", "allowed_in": "Raman", "gruneisen_parameter": null, "slope_cm-1_per_GPa": null, "kinetic_energy_and_motion": "Ba 99%"}, {"frequency_cm-1": 54, "symmetry": "A2u", "allowed_in": "infrared", "gruneisen_parameter": 2.5, "slope_cm-1_per_GPa": 3.3, "kinetic_energy_and_motion": "Bi 79%, Ba 20%"}, {"frequency_cm-1": 63, "symmetry": "B1g", "allowed_in": "Raman", "gruneisen_parameter": 1.5, "slope_cm-1_per_GPa": 2.4, "kinetic_energy_and_motion": "Ba 100%"}, {"frequency_cm-1": 64, "symmetry": "Eu", "allowed_in": "infrared", "gruneisen_parameter": 2.3, "slope_cm-1_per_GPa": 3.6, "kinetic_energy_and_motion": "Ba 51%, Bi 49%"}, {"frequency_cm-1": 77, "symmetry": "Eu", "allowed_in": "infrared", "gruneisen_parameter": 1.3, "slope_cm-1_per_GPa": 2.4, "kinetic_energy_and_motion": "Ba 53%, Bi 47%"}, {"frequency_cm-1": 92, "symmetry": "A2u", "allowed_in": "infrared", "gruneisen_parameter": 1.4, "slope_cm-1_per_GPa": 3.3, "kinetic_energy_and_motion": "Bi 75%, Ba 23%"}, {"frequency_cm-1": 99, "symmetry": "A1g", "allowed_in": "Raman", "gruneisen_parameter": 1.2, "slope_cm-1_per_GPa": 2.9, "kinetic_energy_and_motion": "Ba 98%"}, {"frequency_cm-1": 102, "symmetry": "Eg", "allowed_in": "Raman", "gruneisen_parameter": 1.9, "slope_cm-1_per_GPa": 4.8, "kinetic_energy_and_motion": "Ba 99%"}, {"frequency_cm-1": 107, "symmetry": "Eu", "allowed_in": "infrared", "gruneisen_parameter": 3.4, "slope_cm-1_per_GPa": 8.9, "kinetic_energy_and_motion": "Ba 86%"}, {"frequency_cm-1": 121, "symmetry": "Eu", "allowed_in": "infrared", "gruneisen_parameter": 3.3, "slope_cm-1_per_GPa": 10.0, "kinetic_energy_and_motion": "O 89%; stretches Ba–O"}, {"frequency_cm-1": 129, "symmetry": "A2u", "allowed_in": "infrared", "gruneisen_parameter": 0.6, "slope_cm-1_per_GPa": 1.9, "kinetic_energy_and_motion": "Ba 88%"}, {"frequency_cm-1": 136, "symmetry": "Eg", "allowed_in": "Raman", "gruneisen_parameter": 3.7, "slope_cm-1_per_GPa": 12.5, "kinetic_energy_and_motion": "O 98%; stretches Ba–O"}, {"frequency_cm-1": 273, "symmetry": "A2u", "allowed_in": "infrared", "gruneisen_parameter": 0.75, "slope_cm-1_per_GPa": 5.1, "kinetic_energy_and_motion": "O 92%; stretches Ba–O"}, {"frequency_cm-1": 356, "symmetry": "A1g", "allowed_in": "Raman", "gruneisen_parameter": 0.54, "slope_cm-1_per_GPa": 4.7, "kinetic_energy_and_motion": "O 98%; stretches Ba–O"}], "bulk_modulus_GPa": 40, "percent_change_of_axes_for_1_percent_of_volume": {"a": 0.31, "c": 0.37}}, "structure": {"cell": {"a": 5.361, "c": 10.604}, "sites": [["Ba", "1a", 0, 0, 0], ["Ba", "4i", 0, 0.5, 0.28], ["Bi", "1c", 0.5, 0.5, 0], ["Bi", "1d", 0.5, 0.5, 0.5], ["O", "2g", 0, 0, 0.2409]], "relaxed_in": "r²SCAN+rVV10", "starting_structure": "a calculated one from the Alexandria database"}, "ground_state": {"method": "r²SCAN+rVV10", "program": "dft", "energy_above_hull_meV_per_atom": 42, "magnetic_order": "none"}, "notes_on_the_results": {"notes": ["A separate calculation of its harmonic spectrum, by frozen waves, found no imaginary mode at its own wavevectors."]}, "run_times": {"this_property": ["r²SCAN+rVV10 relaxation in a fixed cell, 5 runs (9 atoms, 128 k-points): from 6 s (1 step) to 13 s (4 steps) on 16 vCPUs (AMD EPYC), summing to 50 s.", "r²SCAN+rVV10 finite-difference Γ-point phonons with their ground state, 4 runs (9 atoms): from 48 s (128 k-points) to 2.5 min (486 k-points) on 16 vCPUs (AMD EPYC), summing to 6.7 min.", "Together these used 2.0 vCPU-hours."]}}